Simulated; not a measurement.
{"series": "Mo(cyclo[C(CHCH3)CHCHCHCHCH])*, on the clean faces of conductors", "what_changes": "the face", "about": "These values are gathered from the members' own records, and the series may have further members that aren't given here. A pair of members is compared in the methods that have both. The methods disagree on it if two put it in opposite orders, each by more than any stated margin, and it's otherwise too close to tell if one is within that margin. Signs are counted likewise. A percentage is null where the mean size is within the margin. Agreement between methods doesn't show that they're right.", "quantities": [{"quantity": "the energy of Mo(solid) + 8 CH4(g) → Mo(cyclo[C(CHCH3)CHCHCHCHCH])* + 11.5 H2(g), in eV", "methods_and_checks": ["Plane-wave PAW DFT. rev-vdW-DF2 made the structures and vibrations, from starts that learned potentials proposed, and r²SCAN+rVV10, optB88-vdW and RPBE are single points on those structures. optB88-vdW is close kin to rev-vdW-DF2, so their agreement shows little, and RPBE has no dispersion, so it binds large fragments too weakly. A star marks what is adsorbed. Each fragment is alone in its cell on a clean face, where a film that grows is crowded and rough. Energies are electronic, with no zero-point energy unless they say so. Against 9 binding energies of H, O and small molecules on Ru, Rh and Ir, derived from measurements, the mean absolute error was 0.33 eV (29% of the mean size) in rev-vdW-DF2, 0.49 (43%) in r²SCAN+rVV10, 0.33 (29%) in optB88-vdW and 0.29 (25%) in RPBE. In rev-vdW-DF2, all of them were too strong. RPBE's error is mostly that of NH₃ and two alkanes, which it binds too weakly or not at all. In rev-vdW-DF2, 7 differences between them of over 0.2 eV (0.61 on average) were 25% off, and 100% had the right sign. So rev-vdW-DF2 missed our pass mark (0.2 eV and 25%, with differences under 50% off and 85% right in sign). Trends between faces are barely tested. No measured case had a halogen, a precursor or a large ligand, or was on Mo or a compound. In all 26 whole reactions that were checked against tabulated enthalpies (of metal halides, carbonyls and RuO₄), all four methods put the way from the gaseous precursor to the film too far uphill, by a mean 1.6 to 1.9 eV a molecule (47% to 57% of the mean size). Their spread doesn't show this error, and how it's shared among the steps is unknown."], "members": [{"member": "Mo(110)", "note": "It has a ring that lies on the slab, and holds its Mo by only one carbon, so it's well on the way to splitting.", "rev-vdW-DF2": 6.13, "r²SCAN+rVV10": 6.92, "optB88-vdW": 6.28, "RPBE": 9.24}, {"member": "Mo(111)", "rev-vdW-DF2": 5.47, "r²SCAN+rVV10": 6.28, "optB88-vdW": 5.45, "RPBE": 7.9}, {"member": "Mo(321)", "rev-vdW-DF2": 5.42, "r²SCAN+rVV10": 6.22, "optB88-vdW": 5.44, "RPBE": 7.98}], "agreement": {"margin": 0.05, "all methods but RPBE": {"on_each_member's_sign": {"agree": 3, "disagree": 0}, "on_each_pair's_order": {"agree": 2, "disagree": 0, "too_close_to_tell": 1}}, "all methods": {"on_each_member's_sign": {"agree": 3, "disagree": 0}, "on_each_pair's_order": {"agree": 2, "disagree": 1}}, "r²SCAN+rVV10 against rev-vdW-DF2": {"on_each_member's_sign": {"agree": 3, "disagree": 0}, "on_each_pair's_order": {"agree": 2, "disagree": 0, "too_close_to_tell": 1}, "mean_difference": 0.8, "mean_absolute_difference_as_percent_of_the_mean_size": 14.1, "mean_absolute_difference_in_changes_between_members_as_percent_of_their_mean_size": 2.8}, "optB88-vdW against rev-vdW-DF2": {"on_each_member's_sign": {"agree": 3, "disagree": 0}, "on_each_pair's_order": {"agree": 2, "disagree": 0, "too_close_to_tell": 1}, "mean_difference": 0.05, "mean_absolute_difference_as_percent_of_the_mean_size": 1.1, "mean_absolute_difference_in_changes_between_members_as_percent_of_their_mean_size": 23.9}, "RPBE against rev-vdW-DF2": {"on_each_member's_sign": {"agree": 3, "disagree": 0}, "on_each_pair's_order": {"agree": 2, "disagree": 0, "too_close_to_tell": 1}, "mean_difference": 2.7, "mean_absolute_difference_as_percent_of_the_mean_size": 47.6, "mean_absolute_difference_in_changes_between_members_as_percent_of_their_mean_size": 95.8}}}]}